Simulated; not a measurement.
{"material": "amorphous Hf₅₁Ti₂₈Si₁₄La₇ oxide", "family": "amorphous high-κ oxides", "design": {"base": "Hf", "second": "Si", "second_percent": 14, "third": "La", "third_percent": 7, "fourth": "Ti", "fourth_percent": 28, "nitrogen": 0}, "nominal_atomic_percent": {"Hf": 17.2, "La": 2.36, "O": 66.27, "Si": 4.72, "Ti": 9.44}, "method": "One cell of this glass, which learned potentials quenched from the melt and DFT then relaxed. One cell's values scatter about the glass's. Springs kept the hot anions from pairing. So fast a quench leaves more disorder than a real glass has, and the composition may really crystallise or unmix. VASP then calculated the cells in r²SCAN+rVV10 at one k-point, without spin. A cell counts as relaxed if no force is over 0.15 eV/Å. A learned potential proposes how the ions follow a strain or a field, and directions in which it slides are pinned. That can leave one cell's modulus a fifth too high. The moduli are Voigt's averages, an upper bound. Neighbours are counted within 1.32 times the cation's usual distance to its three nearest anions, and their means are over the cations. The mean bond length averages each kind of bond's median. The formation energy is from the elements' crystals and molecules, whose runs had their own cutoff and k-meshes, with no correction. The electrons' responses are plain r²SCAN's. The spectrum is of independent electrons on a finer mesh, with the empty bands raised by HSE06's shift. Tauc's line is fitted where α is 30,000 to 200,000 per cm, and no gap is given where it ends well below the cells' lowest transitions. The index is at 633 nm, from ε∞ in a finite field, with that spectrum's dispersion.", "check_against_measurements": {"summary": "Against measurements on dense films and bulk glasses of oxides and oxynitrides, this method's mean error, and its root-mean-square error in a change, were: density 1% low and 5% (45 cases); Young's modulus 18% low and 21% (29 cases); index 1% high and 3% (34 cases); dielectric constant κ 3% low and 37% (76 cases); Tauc gap 13% low and 23% (31 cases, and 1 with no value). Over amorphous materials of all sorts, they were 1% high and 2% for 50 bond lengths, and 1% high and 13% for 53 coordination numbers. No formation energy or thermal conductivity was compared.", "properties": {"density": {"bar": "met", "least_change_taken_as_resolved": "12%"}, "Young's modulus": {"bar": "missed, with an error in a change of 21% (23% among films), against a bar of 11% and 64% for predicting no change", "least_change_taken_as_resolved": "26%"}, "refractive index": {"bar": "missed, with an error in a change of 4.1% among films, against a bar of 3.5% and 19% for predicting no change", "least_change_taken_as_resolved": "7%"}, "dielectric constant κ": {"bar": "missed, with an error in a change of 37% (45% among films), against a bar of 15% and 90% for predicting no change", "least_change_taken_as_resolved": "57%"}, "Tauc gap": {"bar": "missed, with an error in a change of 23%, against a bar of 9% and 39% for predicting no change", "least_change_taken_as_resolved": "26%"}, "mean bond length": {"bar": "missed, with an error in a change of 2.7% among films, against a bar of 2% and 22% for predicting no change", "least_change_taken_as_resolved": "4%"}, "mean coordination number": {"bar": "missed, with an error in a change of 13% (15% among films), against a bar of 10% and 69% for predicting no change", "least_change_taken_as_resolved": "17%"}}}, "atoms_in_the_cell": {"Hf": 17, "La": 2, "O": 65, "Si": 4, "Ti": 10}, "density_g_per_cm3": 6.626, "youngs_modulus_gpa": 112.268, "mean_coordination": 5.939, "mean_bond_length_angstrom": 2.054, "formation_energy_ev_per_atom": -3.485, "bulk_modulus_gpa": 105.182, "shear_modulus_gpa": 42.458, "failures": [], "structure_from_the_learned_potential": {"cubic_cell_side_angstrom": 10.8, "positions_angstrom": {"Hf": [[8.348, 8.333, 9.289], [10.244, 9.479, 6.257], [5.352, 1.299, 1.722], [8.933, 1.4, 3.499], [2.53, 4.253, 0.761], [6.28, 8.219, 1.036], [8.2, 0.521, 0.664], [5.511, 1.589, 6.967], [1.261, 7.148, 1.634], [2.623, 1.489, 3.286], [3.589, 9.256, 4.05], [6.096, 3.561, 10.184], [8.774, 4.787, 8.478], [0.352, 9.862, 3.182], [10.561, 0.232, 8.906], [2.706, 10.156, 0.581], [6.54, 9.521, 6.236]], "La": [[3.334, 4.602, 4.487], [0.924, 7.169, 9.03]], "O": [[5.198, 3.311, 5.962], [7.57, 8.133, 7.466], [0.936, 1.92, 7.649], [3.496, 1.221, 7.362], [1.718, 2.824, 2.075], [10.237, 5.953, 1.349], [1.135, 10.286, 7.108], [4.794, 8.322, 7.489], [4.935, 8.097, 2.865], [2.519, 7.01, 7.536], [8.22, 7.868, 0.594], [1.355, 8.546, 0.151], [7.197, 1.202, 2.696], [9.901, 1.515, 10.442], [0.898, 5.042, 5.833], [5.859, 6.188, 0.921], [3.911, 9.309, 9.937], [1.316, 6.241, 3.515], [5.825, 10.433, 8.078], [5.815, 5.588, 3.529], [0.158, 4.943, 8.584], [4.071, 3.963, 10.264], [3.897, 1.054, 0.341], [8.406, 9.063, 5.353], [7.092, 0.698, 6.025], [8.682, 10.253, 9.873], [9.511, 10.694, 2.129], [7.295, 7.683, 2.846], [6.443, 10.201, 1.098], [1.921, 6.013, 0.13], [2.189, 8.795, 2.515], [4.349, 2.371, 3.164], [3.947, 10.668, 2.519], [9.695, 3.331, 7.349], [7.998, 5.169, 2.091], [6.341, 7.587, 5.238], [1.32, 0.282, 10.202], [4.736, 5.792, 6.609], [8.317, 4.016, 10.315], [6.523, 4.97, 8.732], [4.909, 10.138, 5.269], [10.237, 0.165, 4.638], [2.145, 10.661, 4.549], [3.539, 7.539, 5.178], [9.412, 0.461, 7.221], [10.363, 8.192, 2.35], [6.26, 8.388, 9.744], [8.751, 2.686, 4.973], [10.012, 7.289, 6.561], [5.937, 3.635, 1.475], [10.201, 9.036, 8.426], [1.312, 0.426, 1.923], [2.654, 3.891, 7.787], [7.201, 2.86, 7.504], [9.548, 2.61, 2.04], [2.137, 2.395, 5.062], [1.958, 2.623, 10.21], [9.199, 6.568, 9.215], [3.348, 5.043, 2.344], [0.539, 8.508, 4.821], [9.291, 6.509, 4.237], [5.145, 2.429, 8.76], [7.792, 5.435, 6.563], [6.747, 1.762, 0.039], [0.273, 3.85, 0.406]], "Si": [[3.864, 7.182, 6.736], [6.005, 7.212, 3.726], [5.104, 9.181, 8.876], [6.348, 5.097, 2.005]], "Ti": [[8.345, 7.162, 5.855], [3.256, 2.67, 8.924], [1.958, 1.004, 6.411], [0.806, 3.9, 7.309], [8.572, 2.016, 6.59], [9.451, 4.164, 1.023], [0.261, 6.563, 4.898], [6.128, 4.635, 6.949], [8.98, 7.002, 2.18], [0.699, 1.885, 0.583]]}}, "structure_relaxed_by_dft": {"cubic_cell_side_angstrom": 10.74, "positions_angstrom": {"Hf": [[8.361, 8.355, 9.291], [10.173, 9.383, 6.288], [5.266, 1.445, 1.693], [8.623, 1.128, 3.765], [2.391, 4.211, 0.611], [6.315, 8.238, 1.035], [8.165, 0.626, 0.791], [5.457, 1.508, 6.678], [1.498, 6.939, 1.745], [2.533, 1.525, 3.273], [3.642, 9.317, 4.033], [6.016, 3.532, 10.054], [8.751, 4.844, 8.55], [0.347, 9.739, 3.217], [10.486, 0.258, 8.886], [2.75, 10.101, 0.597], [6.64, 9.496, 6.107]], "La": [[3.24, 4.612, 4.421], [1.016, 7.207, 8.96]], "O": [[5.108, 3.279, 5.787], [7.647, 8.189, 7.394], [0.854, 1.84, 7.595], [3.468, 1.171, 7.263], [1.688, 2.85, 2.03], [10.244, 5.674, 1.713], [1.137, 10.188, 7.095], [4.82, 8.294, 7.433], [4.98, 8.203, 2.822], [2.492, 6.956, 7.294], [8.246, 7.818, 0.626], [1.725, 8.36, 0.223], [6.956, 1.167, 2.764], [9.848, 1.519, 10.422], [0.81, 4.893, 5.822], [5.774, 6.231, 0.849], [3.98, 9.446, 9.801], [1.468, 6.264, 3.742], [5.944, 10.428, 7.917], [5.629, 5.606, 3.452], [0.187, 4.973, 8.528], [3.994, 3.934, 10.115], [3.821, 1.163, 0.285], [8.417, 8.983, 5.2], [7.24, 0.726, 5.616], [8.7, 10.224, 9.963], [9.325, 10.53, 2.317], [7.282, 7.591, 2.842], [6.403, 10.202, 1.062], [1.615, 5.874, 0.002], [2.227, 8.757, 2.617], [4.191, 2.547, 3.125], [3.909, 10.737, 2.508], [9.579, 3.275, 7.551], [7.862, 5.134, 2.082], [6.342, 7.56, 5.214], [1.293, 0.18, 10.176], [4.743, 5.738, 6.528], [8.212, 4.021, 10.32], [6.533, 4.889, 8.62], [4.926, 10.316, 5.314], [10.239, 0.114, 4.728], [2.142, 10.618, 4.56], [3.72, 7.572, 5.076], [9.249, 0.373, 7.243], [10.452, 8.051, 2.288], [6.293, 8.402, 9.663], [9.057, 2.64, 4.971], [9.963, 7.196, 6.592], [5.745, 3.675, 1.416], [10.185, 8.998, 8.446], [1.258, 0.403, 1.937], [2.64, 3.786, 7.692], [7.09, 2.755, 7.224], [9.145, 2.39, 2.056], [2.084, 2.412, 5.037], [1.858, 2.576, 10.048], [9.217, 6.592, 9.274], [3.002, 5.388, 2.108], [0.529, 8.433, 4.858], [9.254, 6.464, 4.255], [5.142, 2.417, 8.552], [7.77, 5.374, 6.522], [6.689, 1.803, 0.062], [0.152, 3.714, 0.441]], "Si": [[3.918, 7.158, 6.645], [5.945, 7.211, 3.699], [5.174, 9.217, 8.768], [6.225, 5.126, 1.934]], "Ti": [[8.301, 7.067, 5.829], [3.264, 2.567, 8.83], [1.906, 0.954, 6.341], [0.779, 3.832, 7.324], [8.635, 2.02, 6.575], [9.291, 4.005, 1.169], [0.255, 6.492, 4.988], [6.104, 4.522, 6.84], [9.001, 6.913, 2.194], [0.698, 1.825, 0.575]]}}, "run_times": ["melt and quench on the learned potential PET-MAD-S 1.6 (with VASP's single points, to correct its pressure), 6 runs (98 to 101 atoms): 7,170 to 8,062 s each on 4 vCPUs (AMD EPYC).", "r²SCAN+rVV10 relaxation in VASP, 6 runs (98 to 101 atoms): 561 to 4,662 s each on 16 vCPUs (AMD EPYC, Intel Xeon).", "r²SCAN response to a field in VASP, 4 runs (98 to 101 atoms): 1,902 to 3,311 s each on 16 vCPUs (AMD EPYC).", "r²SCAN+rVV10 force constants in VASP, 4 runs (98 to 101 atoms): 946 to 2,301 s each on 16 vCPUs (AMD EPYC).", "r²SCAN+rVV10 elastic constants in VASP, 6 runs (98 to 101 atoms): 1,096 to 1,703 s each on 16 vCPUs (AMD EPYC, Intel Xeon).", "HSE06 levels in VASP, 4 runs (98 to 101 atoms): 229 to 622 s each on 16 vCPUs (AMD EPYC, Intel Xeon).", "r²SCAN optical spectrum in VASP, 4 runs (98 to 101 atoms): 823 to 1,184 s each on 16 vCPUs (AMD EPYC, Intel Xeon)."]}